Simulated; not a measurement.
{"formula": "Eu2O2(SO4)", "space_group": "C2/c", "property": "the elastic constants, and the bulk, shear and Young's moduli, in a hybrid", "method": {"name": "small strains in a hybrid, starting from the crystal as relaxed in HSEsol", "program": "dft", "run_in": "HSEsol", "as_run": ["The DFT code strained the relaxed crystal in HSEsol. Its stresses aren't corrected for its coarse k-mesh, since we make no such correction for a magnetic insulator."], "in_general": "The crystal is strained slightly along each independent direction, in the hybrid that relaxed it and its own magnetic order. Each cell's atoms are relaxed on a coarse k-mesh, and r²SCAN's change of stress on a fine one corrects for that, except in a magnetic or correlated insulator, or where a strain nearly closes r²SCAN's gap. The moduli are Hill's means at 0 K. The DFT code relaxes the crystal and each strained cell's atoms, and gives the stresses. Our own scripts combine them and fit the constants."}, "notes": ["The DFT code strained the relaxed crystal in HSEsol. Its stresses aren't corrected for its coarse k-mesh, since we make no such correction for a magnetic insulator."], "values": {"bulk_modulus_in_GPa": 132, "shear_modulus_in_GPa": 53, "Young's_modulus_in_GPa": 140}, "structure": {"cell": {"a": 13.694, "b": 4.138, "c": 8.015, "beta": 107.37}, "sites": [["Eu", "8f", 0.1692, 0.0079, 0.084], ["S", "4e", 0, 0.4477, 0.25], ["O", "8f", 0.0007, 0.2371, 0.3988], ["O", "8f", 0.0923, 0.3535, 0.7958], ["O", "8f", 0.246, 0.4834, 0.6231]], "relaxed_in": "HSEsol", "starting_structure": "a measured one from the Crystallography Open Database"}, "notes_on_the_results": {"notes": ["Elastic constants in GPa (atoms relaxed under strains of about 1%, x along a and y in the plane of a and b): C₁₁ = 186, C₁₂ = 109, C₁₃ = 92.9, C₂₂ = 212, C₂₃ = 88.5, C₃₃ = 206, C₄₄ = 80.5, C₅₅ = 48.8, C₆₆ = 41.5, C₁₅ = −9.1, C₂₅ = 10.6, C₃₅ = 3.6, C₄₆ = −4.7.", "A polycrystal, by Hill's mean: bulk modulus 132 GPa, shear modulus 52.8 GPa, Young's modulus 140 GPa, Poisson's ratio 0.32."]}, "run_times": {"this_calculation": ["HSEsol relaxation in a fixed cell for the elastic constants, 9 runs (18 atoms, 60 k-points, spin-polarised): from 19 min (3 steps) to 92 min (8 steps) on 16 vCPUs, summing to 7.0 h."]}}